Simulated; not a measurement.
{"formula": "Cr2SnV3(PO4)6", "space_group": "P1", "property": "Bader charges", "method": {"name": "r²SCAN+U (U = 1 eV on Cr and 1 eV on V), with Bader's analysis of the density", "program": "our DFT code", "known_error": "In our tests on over 100 crystals, our DFT code's and VASP's mean charges of an element differed by 0.01 e in the median, and by about 0.3 e at most, in perchlorates, where our DFT code's match a calculation with all the electrons."}, "notes": ["Sites are numbered by element in the order of the structure's list, and are given only where an element's atoms differ by 0.05 e or more.", "A Bader charge is not an oxidation state: in a salt it's usually smaller, and in an alloy it also counts how the atoms share the space.", "Our own script averages the atoms' charges, and gives any maximum of the density on a bond between two like atoms of a non-metal or metalloid to those atoms.", "Electrons between the atoms, as in an electride, count as an atom's unless the density has a maximum there.", "The values leave out spin–orbit coupling.", "The remaining notes are on the crystal's structure and ground state.", "r²SCAN+U can choose the wrong magnetic order, or give one to a crystal that really has none.", "With a U, an order of the d orbitals can distort a crystal far more than it really does."], "caution": "The crystal's structure or ground state is in some doubt; see the notes after the results.", "values": {"mean_charges_e": {"Cr": 1.78, "Sn": 2.75, "V": 2.08, "P": 3.9, "O": -1.5}, "charges_of_unlike_sites_e": {"Cr1": 1.69, "Cr2": 1.88, "O1": -1.51, "O2": -1.51, "O3": -1.5, "O4": -1.5, "O5": -1.52, "O6": -1.49, "O7": -1.5, "O8": -1.49, "O9": -1.5, "O10": -1.48, "O11": -1.47, "O12": -1.52, "O13": -1.52, "O14": -1.47, "O15": -1.48, "O16": -1.5, "O17": -1.5, "O18": -1.49, "O19": -1.49, "O20": -1.51, "O21": -1.5, "O22": -1.5, "O23": -1.5, "O24": -1.51}, "mean_basin_volumes_Å3": {"Cr": 10.5, "Sn": 9.5, "V": 7.9, "P": 2.8, "O": 15.1}}, "structure": {"cell": {"a": 8.409, "b": 8.421, "c": 8.592, "alpha": 118.98, "beta": 91.31, "gamma": 118.79}, "sites": [["Cr", "1a", 0, 0, 0], ["Cr", "1a", 0.497, 0.0078, 0.5054], ["Sn", "1a", 0.8538, 0.2936, 0.1485], ["V", "1a", 0.1395, 0.7228, 0.8629], ["V", "1a", 0.3503, 0.291, 0.6468], ["V", "1a", 0.6432, 0.7251, 0.3622], ["P", "1a", 0.045, 0.8069, 0.2558], ["P", "1a", 0.2536, 0.5229, 0.4702], ["P", "1a", 0.4487, 0.2133, 0.9572], ["P", "1a", 0.5402, 0.7972, 0.0478], ["P", "1a", 0.7421, 0.4946, 0.5448], ["P", "1a", 0.9522, 0.2142, 0.7536], ["O", "1a", 0.0068, 0.5834, 0.1853], ["O", "1a", 0.058, 0.8468, 0.0974], ["O", "1a", 0.0963, 0.3396, 0.2704], ["O", "1a", 0.1032, 0.1804, 0.6834], ["O", "1a", 0.185, 0.6342, 0.6194], ["O", "1a", 0.245, 0.9742, 0.414], ["O", "1a", 0.2488, 0.0372, 0.9386], ["O", "1a", 0.3223, 0.4049, 0.5089], ["O", "1a", 0.3894, 0.8363, 0.0128], ["O", "1a", 0.4119, 0.7042, 0.4494], ["O", "1a", 0.4344, 0.175, 0.7591], ["O", "1a", 0.4993, 0.5795, 0.8951], ["O", "1a", 0.4998, 0.4341, 0.1148], ["O", "1a", 0.5578, 0.8391, 0.2479], ["O", "1a", 0.5829, 0.3116, 0.5616], ["O", "1a", 0.6011, 0.1707, 0.9854], ["O", "1a", 0.6769, 0.6096, 0.4981], ["O", "1a", 0.7463, 0.9741, 0.0676], ["O", "1a", 0.7503, 0.0443, 0.5969], ["O", "1a", 0.8059, 0.3725, 0.3919], ["O", "1a", 0.89, 0.8308, 0.3254], ["O", "1a", 0.9017, 0.6719, 0.7383], ["O", "1a", 0.9383, 0.1687, 0.9126], ["O", "1a", 0.9971, 0.439, 0.8283]], "relaxed_in": "r²SCAN+U (U = 1 eV on Cr and 1 eV on V)", "starting_structure": "a calculated one from the Materials Project"}, "ground_state": {"method": "r²SCAN+U", "program": "our DFT code", "energy_above_hull_meV_per_atom": 67, "magnetic_order": "ferrimagnetic", "kind_of_order_is_decided_in_this_method": false}, "notes_on_the_results": {"notes": ["The remaining notes are on the crystal's structure and ground state.", "The crystal's relaxation began in space group R3 with 36 atoms in the primitive cell, and didn't keep that symmetry.", "The magnetic order is undecided, since the lowest states are too close to rank with confidence.", "The ground state's Fermi level lies less than 0.1 eV above a gap of about 0.5 eV, with 1 electron between them for every 36 atoms, and less than 0.1 eV below a gap of about 0.6 eV, with 1 hole between them for every 36 atoms.", "The crystal comes out as a metal with its U, which suits insulators: a U favours moments, and an order of charges or orbitals that would open a gap can be missed."]}, "run_times": {"this_property": ["Our DFT code, r²SCAN+U single point with Bader charges (36 atoms, 6×6×6 k-mesh, spin-polarised): 10 min on 16 vCPUs (AMD EPYC)."]}}